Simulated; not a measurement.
{"formula": "Rh13Al2", "space_group": "P-1", "property": "electric field gradients and quadrupole couplings", "method": {"name": "r²SCAN", "program": "dft", "known_error": "In our tests on 74 crystals, 83 quadrupole couplings of various elements lay typically 10% from the measured ones, and within 25% four times in five, though small ones can be far off."}, "notes": ["The gradients are for atoms at rest. Vzz is the tensor's principal value of largest size. A coupling is the size of eQVzz/h, for the isotope's tabulated quadrupole moment Q (Stone, IAEA, INDC(NDS)-0833, 2021). A site's number counts its element's sites in the structure's order."], "caution": "Some of these results are doubtful; see the notes after them.", "structure": {"cell": {"a": 4.646, "b": 5.983, "c": 8.081, "alpha": 72.78, "beta": 73.52, "gamma": 82.9}, "sites": [["Rh", "1a", 0, 0, 0], ["Rh", "2i", 0.0687, 0.4049, 0.7332], ["Rh", "2i", 0.1393, 0.8022, 0.4684], ["Rh", "2i", 0.2018, 0.1987, 0.2008], ["Rh", "2i", 0.2647, 0.5972, 0.9333], ["Rh", "2i", 0.4007, 0.396, 0.4016], ["Rh", "2i", 0.4639, 0.8038, 0.132], ["Al", "2i", 0.3233, 0.0014, 0.6747]], "relaxed_in": "r²SCAN", "starting_structure": "a calculated one from the Alexandria database"}, "values": {"sites": {"Rh1": {"Vzz_1e21_V_per_m2": -4.34, "asymmetry": 0.91}, "Rh2": {"Vzz_1e21_V_per_m2": 2.28, "asymmetry": 0.84}, "Rh3": {"Vzz_1e21_V_per_m2": -3.88, "asymmetry": 0.08}, "Rh4": {"Vzz_1e21_V_per_m2": 3.86, "asymmetry": 0.75}, "Rh5": {"Vzz_1e21_V_per_m2": 3.36, "asymmetry": 0.85}, "Rh6": {"Vzz_1e21_V_per_m2": 2.89, "asymmetry": 0.98}, "Rh7": {"Vzz_1e21_V_per_m2": 3.27, "asymmetry": 0.32}, "Al": {"Vzz_1e21_V_per_m2": 0.53, "asymmetry": 0.64, "Vzz_axis": "along its bonds to Al and Rh", "isotope": "27Al", "quadrupole_coupling_size_MHz": 1.86, "highest_NQR_line_MHz": 0.523}}}, "ground_state": {"method": "r²SCAN", "program": "dft", "energy_above_hull_meV_per_atom": 53, "magnetic_order": "none"}, "notes_on_the_results": {"notes": ["By Löwdin's projections, Al's p orbital along the axis of Vzz holds 0.73 electrons, and the two across it 0.78 each on average. These counts move charge from anions to cations, so they compare only between sites with like neighbours, and to about 0.03 electron. In our tests an imbalance of under 0.2 electron followed the gradient poorly.", "At Rh1, Rh2, Rh3, Rh4, Rh5, Rh6 and Rh7, a coarser mesh of k-points may change the gradient by up to a quarter, or by 0.04 × 10²¹ V/m² where it is small.", "Where the asymmetry is near 1, Vzz's sign and axis say little."]}, "run_times": {"this_property": ["r²SCAN single point with electric field gradients, 2 runs (15 atoms): 70 s (490 k-points) and 1.8 min (1,008 k-points) on 16 vCPUs (Intel Xeon).", "r²SCAN single point (15 atoms, 490 k-points): 88 s on 16 vCPUs (Intel Xeon).", "Together these used 70 vCPU-minutes."]}}